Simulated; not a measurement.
{"material": "amorphous SiO₂/largely crystalline HfO₂ with an oxide layer of 75% Sm and 25% Zr", "family": "dipole layers between amorphous silica and largely crystalline hafnia", "design": {"dopant": "Zr", "codopant": "Sm", "share": 75}, "added_cations_1e14_per_cm2": {"Sm": 5.44, "Zr": 1.81}, "method": "Learned potentials made this structure. NEP89 quenched the two films, and PET-MAD relaxed them, and then, with every mass set to 25 u, melted the middle of the stack at 5000 K, held it at 3200 K for 4.5 ps, cooled it to 1400 K in 9 ps and then to 100 K, and relaxed it. r²SCAN in our DFT code at 500 eV (PAW, Γ point, dipole correction) then relaxed it for up to 12 steps, towards 0.12 eV/Å. Atoms tagged 0 stayed where the potentials put them, and those tagged 2 moved as one body. The undoped stacks' and crystalline oxides' values were calculated beforehand in our DFT code, with the same PAW files. A threshold shift is the vacuum step of a blank, which is the same stack with a layer of HfO₂, less this stack's. The learned potential is poor for open 4f shells, so it melted Y in place of Sm, and only the DFT relaxation tells the two apart. There Sm is trivalent, with its 4f electrons held in the core, so their levels are left out of the gap.", "check_against_measurements": "This method missed its check: for six elements, differences between mean shifts were 0.32 V off, where 0.25 was allowed and predicting no change gives 0.44. That supports a large change's direction, and not its size. The other quantities are unchecked. No measured shift was compared for Sm. No measured shift was compared for Zr.", "limits": "There is no silicon channel, gate metal or fixed charge, and the layer was put at the interface by hand. The potentials have no explicit long-range electrostatics. PET-MAD's energies favour large dipoles more than r²SCAN's do, so it probably exaggerates differences between layers. The slab's free faces can set its gap. The melt's height is fixed by an assumed volume for each oxide, which the added thickness mostly repeats.", "note": "This is one small glass. Its step scatters from glass to glass by 0.6 to 1.2 V, depending on the layer, so only the mean of many is a prediction. A state's shares are as our DFT code divides it among the atoms, and another division would give other shares.", "caution": "Some of these results are doubtful; see the notes after them.", "zero_of_the_shifts": "The blank only adds HfO₂ to HfO₂, which should shift nothing, yet its vacuum step lies 0.26 ± 0.05 V from that of the stack with no layer, for an unknown cause. So the zero of these shifts is unsure by about that much, and those from the blank were mostly more negative than the measured ones.", "threshold_shift_of_all_cells_V": {"mean": -0.406, "standard_error": 0.067, "cells": 128, "mean_from_the_stack_with_no_layer": -0.142}, "r2SCAN": {"vacuum_step_hafnia_less_silica_eV": 0.523, "slab_gap_eV": 4.175, "highest_filled_state_shares": {"Si": 0.0, "O": 0.95, "Hf": 0.05, "Sm": 0.0, "Zr": 0.0}, "lowest_empty_state_shares": {"Si": 0.01, "O": 0.39, "Hf": 0.41, "Sm": 0.04, "Zr": 0.15}, "threshold_shift_V": -0.92, "largest_force_left_eV_per_angstrom": 0.494, "dopants": {"Sm": {"effective_coordination_number": 5.31, "oxygen_bond_angstrom": 2.343, "share_of_its_oxygens_on_Si": 0.69, "share_of_its_oxygens_on_Hf": 0.58}, "Zr": {"effective_coordination_number": 5.33, "oxygen_bond_angstrom": 2.1, "share_of_its_oxygens_on_Si": 0.36, "share_of_its_oxygens_on_Hf": 0.73}}, "Si_O_Si_bridges": 37, "oxygens_on_one_Si": 23, "O_O_bonds": 0}, "structure_from_the_learned_potentials": {"cell_angstrom": [10.5, 10.5, 30.0], "elements": "Si O O Si Si Si Si O O Si Si O Si O O O O O O Si O O Si O O O O Si O Si O Si O O O O O O Si O O O Si O Si O Si Si O Si O Si Si O O Si O O O O O O O Si O Si O O O O O O O O O O Hf O O O O O O Hf Hf O Hf Hf Hf Hf O Hf O O Hf Hf Hf O O O O O O Hf Hf O O O O O O O Hf O O Hf O O O O O Hf O Hf O O O O O O O Hf O Hf O Hf Hf O O O Hf O Hf Hf Sm O Sm O O Sm O Zr O O O Sm O O Sm Sm Zr O O O O", "tags": "111001111100101010001101100110101000101010111000011100101001101101110101111211211211111112111211211121221121112122111221211122121221121121112211111111111111111111111", "positions_angstrom": [[7.437, 9.277, 15.208], [4.447, 5.103, 10.383], [3.734, 7.858, 11.282], [3.596, 3.694, 6.572], [5.059, 10.08, 8.392], [10.058, 5.163, 15.606], [3.544, 6.231, 11.186], [8.41, 0.76, 11.7], [9.142, 3.404, 12.873], [4.364, 8.527, 17.46], [6.963, 6.134, 8.16], [6.933, 4.547, 8.45], [9.288, 9.975, 11.117], [4.485, 0.013, 5.182], [8.446, 4.997, 15.89], [4.47, 0.942, 7.696], [3.976, 1.153, 15.579], [0.477, 1.61, 7.839], [4.698, 9.013, 7.244], [1.615, 8.083, 7.031], [3.506, 5.834, 12.75], [10.294, 5.893, 9.274], [4.222, 6.594, 6.525], [1.214, 2.062, 12.312], [8.385, 3.76, 10.448], [10.227, 4.294, 7.182], [6.672, 10.283, 8.559], [3.959, 9.472, 11.145], [5.895, 2.383, 14.155], [5.058, 1.201, 6.179], [0.306, 4.605, 11.439], [3.952, 9.093, 5.781], [9.892, 10.342, 9.657], [4.401, 7.62, 5.244], [2.312, 8.982, 5.822], [0.42, 6.954, 6.959], [3.459, 8.647, 15.996], [8.428, 6.353, 7.457], [4.356, 3.577, 9.732], [5.656, 6.439, 7.268], [10.411, 9.897, 12.306], [4.059, 3.789, 8.12], [4.284, 2.285, 14.489], [3.318, 2.596, 10.588], [7.288, 3.297, 9.371], [4.502, 2.638, 5.728], [7.608, 0.792, 7.66], [0.862, 3.185, 7.656], [8.03, 2.126, 8.531], [7.511, 7.129, 11.215], [4.736, 7.682, 18.994], [0.955, 5.05, 10.019], [9.959, 5.845, 7.698], [2.048, 3.235, 6.556], [6.369, 7.142, 12.337], [10.395, 0.1, 8.093], [7.029, 6.884, 9.651], [1.39, 3.783, 9.083], [3.802, 5.15, 5.924], [4.144, 9.678, 9.582], [0.395, 1.076, 14.93], [8.996, 0.065, 7.231], [3.7, 1.792, 13.05], [9.169, 4.453, 11.673], [0.916, 9.347, 7.832], [2.689, 1.619, 11.778], [5.826, 2.854, 9.966], [2.718, 0.002, 11.492], [6.688, 1.162, 6.344], [2.118, 6.063, 10.424], [2.917, 7.122, 7.44], [5.258, 9.96, 11.896], [0.648, 5.882, 19.736], [1.24, 0.508, 20.565], [5.926, 5.331, 15.352], [6.844, 0.049, 24.818], [6.973, 3.407, 15.606], [8.409, 5.682, 18.641], [8.774, 5.825, 23.178], [5.377, 3.095, 16.761], [4.866, 9.965, 18.045], [10.038, 3.785, 22.437], [1.484, 3.374, 20.17], [8.228, 10.163, 18.332], [2.735, 7.08, 19.726], [10.494, 6.035, 14.291], [9.818, 2.093, 16.404], [5.748, 5.85, 20.044], [0.212, 2.143, 21.366], [5.372, 5.625, 23.688], [0.328, 3.74, 15.353], [5.662, 2.112, 21.874], [2.94, 3.464, 17.589], [3.685, 9.216, 23.646], [1.043, 9.975, 18.838], [10.478, 5.716, 21.906], [7.711, 7.403, 22.472], [4.261, 2.396, 20.457], [7.492, 10.213, 16.493], [10.185, 3.453, 17.902], [6.756, 4.626, 24.662], [0.277, 5.89, 16.889], [0.476, 7.326, 22.942], [5.604, 9.668, 23.628], [5.544, 9.458, 20.076], [5.56, 7.693, 16.585], [7.518, 2.492, 22.728], [6.382, 5.79, 21.981], [5.791, 5.457, 17.96], [1.155, 8.295, 20.251], [2.096, 2.288, 22.563], [6.605, 3.953, 20.077], [2.848, 0.36, 22.39], [6.17, 7.696, 23.798], [9.98, 0.569, 17.743], [9.691, 7.339, 19.056], [2.664, 8.512, 18.188], [6.49, 0.081, 22.01], [4.73, 3.912, 22.664], [7.95, 8.106, 18.126], [3.618, 6.357, 24.19], [3.045, 3.802, 21.513], [3.854, 5.249, 20.161], [1.76, 7.417, 16.502], [8.653, 9.082, 23.089], [9.997, 0.617, 22.533], [0.247, 8.368, 17.671], [9.009, 2.212, 24.767], [2.736, 5.993, 17.881], [1.945, 5.451, 22.155], [4.565, 1.103, 23.214], [8.223, 3.619, 18.989], [2.933, 6.06, 15.367], [8.286, 0.741, 23.648], [3.717, 7.544, 21.381], [10.331, 9.144, 21.814], [8.411, 3.868, 23.863], [9.163, 2.402, 20.165], [6.782, 0.41, 19.405], [7.885, 2.59, 17.294], [2.568, 7.484, 22.946], [1.563, 9.415, 22.694], [4.175, 4.83, 16.659], [7.206, 6.528, 16.955], [4.152, 1.637, 18.039], [8.455, 8.534, 11.251], [9.826, 8.193, 13.747], [6.015, 9.301, 14.426], [2.184, 0.604, 17.606], [2.197, 10.463, 15.515], [3.94, 10.242, 20.84], [1.338, 4.375, 18.419], [8.028, 7.738, 15.313], [8.47, 2.102, 14.875], [8.443, 9.948, 14.072], [5.124, 7.179, 14.174], [9.53, 9.461, 19.789], [1.006, 8.572, 15.0], [6.604, 0.484, 13.039], [1.939, 4.766, 13.846], [9.89, 1.488, 13.211], [3.569, 3.683, 14.847], [6.635, 7.896, 20.746], [9.266, 7.231, 21.046], [8.606, 5.991, 11.782]]}, "structure_after_r2SCAN": {"cell_angstrom": [10.5, 10.5, 30.0], "elements": "Si O O Si Si Si Si O O Si Si O Si O O O O O O Si O O Si O O O O Si O Si O Si O O O O O O Si O O O Si O Si O Si Si O Si O Si Si O O Si O O O O O O O Si O Si O O O O O O O O O O Hf O O O O O O Hf Hf O Hf Hf Hf Hf O Hf O O Hf Hf Hf O O O O O O Hf Hf O O O O O O O Hf O O Hf O O O O O Hf O Hf O O O O O O O Hf O Hf O Hf Hf O O O Hf O Hf Hf Sm O Sm O O Sm O Zr O O O Sm O O Sm Sm Zr O O O O", "tags": "111001111100101010001101100110101000101010111000011100101001101101110101111211211211111112111211211121221121112122111221211122121221121121112211111111111111111111111", "positions_angstrom": [[7.859, 8.676, 15.24], [4.4, 5.058, 10.329], [3.595, 7.773, 11.099], [3.596, 3.694, 6.572], [5.059, 10.08, 8.392], [10.33, 4.474, 15.469], [3.512, 6.155, 11.177], [8.638, 0.55, 11.833], [9.037, 3.281, 12.977], [4.674, 7.878, 17.46], [6.963, 6.134, 8.16], [6.933, 4.547, 8.45], [9.469, 9.806, 11.118], [4.485, 0.013, 5.182], [8.741, 4.403, 15.859], [4.47, 0.942, 7.696], [4.304, 0.5, 14.982], [0.477, 1.61, 7.839], [4.698, 9.013, 7.244], [1.615, 8.083, 7.031], [3.609, 5.729, 12.723], [10.278, 5.879, 9.279], [4.222, 6.594, 6.525], [1.312, 2.041, 12.275], [8.235, 3.719, 10.54], [10.227, 4.294, 7.182], [6.672, 10.283, 8.559], [3.926, 9.361, 11.223], [6.11, 2.065, 13.935], [5.058, 1.201, 6.179], [0.188, 4.372, 11.384], [3.952, 9.093, 5.781], [9.936, 10.335, 9.648], [4.401, 7.62, 5.244], [2.312, 8.982, 5.822], [0.42, 6.954, 6.959], [3.798, 8.048, 15.969], [8.428, 6.353, 7.457], [4.339, 3.54, 9.695], [5.656, 6.439, 7.268], [10.661, 9.583, 12.179], [4.059, 3.789, 8.12], [4.512, 1.89, 14.243], [3.252, 2.53, 10.4], [7.247, 3.281, 9.368], [4.502, 2.638, 5.728], [7.608, 0.792, 7.66], [0.862, 3.185, 7.656], [8.03, 2.126, 8.531], [7.573, 7.058, 11.196], [5.045, 7.001, 19.008], [0.864, 4.966, 10.056], [9.959, 5.845, 7.698], [2.048, 3.235, 6.556], [6.417, 7.104, 12.276], [10.395, 0.1, 8.093], [7.051, 6.833, 9.647], [1.39, 3.783, 9.083], [3.802, 5.15, 5.924], [4.464, 9.703, 9.762], [0.535, 0.459, 14.808], [8.996, 0.065, 7.231], [3.798, 1.984, 12.769], [9.093, 4.313, 11.767], [0.916, 9.347, 7.832], [2.729, 1.564, 11.623], [5.787, 2.804, 9.915], [2.704, -0.037, 11.353], [6.688, 1.162, 6.344], [2.011, 5.922, 10.598], [2.917, 7.122, 7.44], [4.94, 9.663, 12.369], [0.964, 5.158, 19.692], [1.632, -0.195, 20.531], [6.22, 4.749, 15.332], [7.194, -0.688, 24.782], [7.222, 2.883, 15.486], [8.815, 5.016, 18.568], [9.124, 5.088, 23.142], [5.684, 2.449, 16.649], [5.277, 9.274, 18.029], [10.388, 3.048, 22.401], [1.829, 2.655, 20.125], [8.636, 9.49, 18.387], [3.077, 6.374, 19.686], [10.77, 5.402, 14.198], [9.984, 1.327, 16.372], [6.053, 5.155, 20.037], [0.562, 1.421, 21.322], [5.721, 4.889, 23.652], [0.402, 2.982, 15.082], [6.01, 1.403, 21.877], [3.307, 2.821, 17.597], [4.034, 8.48, 23.61], [1.444, 9.299, 18.817], [10.821, 4.983, 21.876], [8.06, 6.667, 22.436], [4.625, 1.671, 20.448], [8.191, 9.683, 16.453], [10.56, 2.699, 17.74], [7.106, 3.89, 24.626], [0.719, 5.091, 16.711], [0.826, 6.589, 22.906], [5.954, 8.931, 23.592], [5.928, 8.757, 20.06], [5.825, 6.983, 16.636], [7.868, 1.755, 22.693], [6.734, 5.051, 21.943], [6.177, 4.778, 17.965], [1.513, 7.576, 20.215], [2.446, 1.552, 22.527], [6.968, 3.26, 20.019], [3.198, -0.377, 22.355], [6.519, 6.959, 23.762], [10.41, -0.11, 17.759], [10.047, 6.652, 19.055], [3.018, 7.845, 18.149], [6.839, -0.656, 21.975], [5.08, 3.175, 22.629], [8.279, 7.476, 18.144], [3.967, 5.62, 24.154], [3.372, 3.086, 21.487], [4.18, 4.498, 20.099], [2.077, 6.765, 16.418], [9.002, 8.346, 23.054], [10.346, -0.12, 22.497], [0.598, 7.649, 17.65], [9.358, 1.476, 24.732], [3.045, 5.331, 17.855], [2.294, 4.714, 22.12], [4.914, 0.366, 23.179], [8.572, 2.973, 18.916], [3.341, 5.511, 15.348], [8.636, 0.004, 23.613], [4.083, 6.735, 21.36], [10.682, 8.407, 21.81], [8.76, 3.131, 23.827], [9.544, 1.744, 20.07], [7.149, -0.244, 19.388], [8.164, 1.992, 17.216], [2.917, 6.747, 22.91], [1.912, 8.678, 22.658], [4.503, 4.232, 16.655], [7.555, 5.902, 16.942], [4.618, 1.025, 18.18], [8.523, 8.438, 11.123], [10.17, 7.624, 13.509], [6.336, 8.81, 14.714], [2.625, -0.047, 17.593], [2.467, 9.908, 15.426], [4.293, 9.484, 20.798], [1.663, 3.667, 18.354], [8.35, 7.121, 15.365], [8.607, 1.468, 14.748], [8.698, 9.239, 13.957], [5.246, 6.781, 14.297], [9.922, 8.776, 19.799], [1.36, 7.915, 14.908], [6.786, -0.065, 13.192], [2.247, 4.193, 13.686], [10.045, 1.356, 13.242], [3.797, 3.149, 14.946], [6.982, 7.174, 20.719], [9.613, 6.512, 21.024], [8.682, 5.931, 11.844]]}, "notes_on_the_results": {"known_limit": "Where our DFT code holds a lanthanide's 4f shell in the core, it uses pslibrary's PAW files with an added f projector. That projector was set by agreement with VASP, so a repeat in VASP isn't wholly independent. "}, "run_times": ["melt and quench of 2 cells with the learned potential PET-MAD, 64 runs (165 atoms): 2,221 to 6,675 s each on 4 vCPUs (AMD EPYC, Intel Xeon).", "r²SCAN relaxation in our DFT code, 128 runs (165 atoms): 161 to 1,222 s each on 16 vCPUs (AMD EPYC, Intel Xeon).", "HSE06 single point in our DFT code, 4 runs (165 atoms): 526 to 1,057 s each on 16 vCPUs (AMD EPYC, Intel Xeon)."]}